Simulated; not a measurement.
{"formula": "VSe2", "space_group": "P2_1/m", "property": "electric field gradients and quadrupole couplings", "method": {"name": "r²SCAN+rVV10", "program": "dft", "known_error": "In our tests on 74 crystals, none a known magnet or with a U, 83 quadrupole couplings lay typically 10% from the measured ones, but small ones can be far off, and in four salts with nearly degenerate d orbitals Fe's Mössbauer splittings were mostly 1.6 to 3 times too large."}, "notes": ["The gradients are for atoms at rest. Vzz is the tensor's principal value of largest size. A coupling is the size of eQVzz/h, for the isotope's tabulated quadrupole moment Q (Stone, IAEA, INDC(NDS)-0833, 2021). A site's number counts its element's sites in the structure's order.", "The gradients are those of the magnetic state, whose order, uneven filling of the orbitals or slight distortion can give a site a gradient or an asymmetry that the structure's symmetry forbids. Where it makes a site's atoms differ, the largest is given. An NQR line leaves out the hyperfine field of that order, which would split it.", "The remaining notes are on the crystal's structure and ground state.", "Without a U, r²SCAN+rVV10 can turn an insulating sulfide or selenide with moments into a metal, as r²SCAN did GaV₄S₈ in our tests, though most such metals had no gap in HSE06 either.", "r²SCAN+rVV10 can give a metal moments that are too large, or that the real one lacks, and can choose the wrong order."], "caution": "Some of these results are doubtful; see the notes after them.", "values": {"sites": {"V1": {"Vzz_1e21_V_per_m2": -3.46, "asymmetry": 0.09, "Vzz_axis": "along c", "isotope": "51V", "quadrupole_coupling_size_MHz": 4.35, "highest_NQR_line_MHz": 0.93}, "V2": {"Vzz_1e21_V_per_m2": -3.65, "asymmetry": 0.07, "Vzz_axis": "at 46° to its shortest bond (to Se)", "isotope": "51V", "quadrupole_coupling_size_MHz": 4.59, "highest_NQR_line_MHz": 0.982}, "Se1": {"Vzz_1e21_V_per_m2": -9.69, "asymmetry": 0.22}, "Se2": {"Vzz_1e21_V_per_m2": -9.98, "asymmetry": 0.08}, "Se3": {"Vzz_1e21_V_per_m2": -9.32, "asymmetry": 0.12}, "Se4": {"Vzz_1e21_V_per_m2": -9.15, "asymmetry": 0.26}}}, "structure": {"cell": {"a": 5.942, "b": 3.378, "c": 12.575, "beta": 99.25}, "sites": [["V", "2e", 0.2365, 0.25, 0.0019], ["V", "2e", 0.7629, 0.25, 0.502], ["Se", "2e", 0.1281, 0.25, 0.6262], ["Se", "2e", 0.3772, 0.25, 0.3792], ["Se", "2e", 0.5412, 0.25, 0.88], ["Se", "2e", 0.9582, 0.25, 0.127]], "relaxed_in": "r²SCAN+rVV10", "starting_structure": "a calculated one from the Open Quantum Materials Database"}, "ground_state": {"method": "r²SCAN+rVV10", "program": "dft", "energy_above_hull_meV_per_atom": 12, "magnetic_order": "ferromagnetic", "kind_of_order_is_decided_in_this_method": false}, "notes_on_the_results": {"notes": ["By Löwdin's projections, V1's d orbitals hold 3.77 electrons, and dxy + dx²−y² − (dxz + dyz)/2 − dz² is −0.10, with z along the axis of Vzz; V2's d orbitals hold 3.77 electrons, and dxy + dx²−y² − (dxz + dyz)/2 − dz² is −0.10, with z along the axis of Vzz. These counts move charge from anions to cations, so they compare only between sites with like neighbours, and to about 0.03 electron. A positive imbalance makes Vzz more positive, but uneven p orbitals, which aren't counted, often outweigh it.", "At Se1, Se2, Se3 and Se4, a coarser mesh of k-points may change the gradient by up to a quarter, or by 0.04 × 10²¹ V/m² where it is small.", "The remaining notes are on the crystal's structure and ground state.", "The crystal's relaxation began in space group P6_3/mmc with 6 atoms in the primitive cell, and didn't keep that symmetry.", "Another structure of this formula, one built by analogy with a form of TaSe₂, in space group R3m, lies 6 meV per atom below the crystal.", "The magnetic order is undecided, since an order that lay near or below parallel spins in rougher runs has no final run on this structure."]}, "run_times": {"this_property": ["r²SCAN+rVV10 single point with electric field gradients, 2 runs (24 atoms, spin-polarised): 1.8 min (180 k-points) and 4.6 min (390 k-points) on 16 vCPUs (AMD EPYC).", "r²SCAN+rVV10 single point (24 atoms, 256 k-points, spin-polarised): 4.0 min on 16 vCPUs (AMD EPYC).", "Together these used 2.8 vCPU-hours."]}}